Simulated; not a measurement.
{"formula": "CuAlCl5", "space_group": "C2/c", "property": "refractive index and optical absorption", "method": {"name": "r²SCAN+rVV10 by independent particles, moved to HSE06's gap, without excitons, local fields, phonons or spin–orbit coupling", "program": "dft", "known_error": "We have no test on magnets, and in our tests on 54 other crystals with direct gaps over 1.2 eV, it missed the refractive index measured below the gap by 3% on average."}, "notes": ["The onsets share the error of HSE06's gap. In our tests on 44 magnetic insulators of 3d metals, HSE06 missed the measured gap, mostly an edge of absorption, by 0.7 eV on average, and was usually too wide.", "The remaining notes are on the crystal's structure and ground state.", "Without a U, the gap in r²SCAN+rVV10 of a compound with moments on an open d shell can be several times too narrow.", "r²SCAN+rVV10 can choose the wrong magnetic order, or give one to a crystal that really has none."], "caution": "Some of these results are doubtful; see the notes after them.", "values": {"refractive_index_at_long_wavelengths": 1.91, "electronic_permittivity": 3.66, "refractive_index_at_589_nm": 2.12, "refractive_index_at_589_nm_by_polarisation": {"along b": 1.76, "at 19° from a": 2.24, "at 10° from c": 2.33}, "birefringence_at_long_wavelengths": 0.312, "birefringence_at_589_nm": 0.572, "abbe_number": null, "onset_of_direct_absorption_at_1_per_μm_eV": 2.53, "onset_above_band_gap_eV": 0.1, "onset_of_direct_absorption_at_10_per_μm_eV": 2.6, "direct_absorption_at_589_nm_per_μm": 0, "efficiency_of_an_ideal_solar_cell_0.5_μm_thick_by_direct_absorption_percent": 11.4}, "structure": {"cell": {"a": 8.866, "b": 10.078, "c": 8.743, "beta": 119.27}, "sites": [["Cu", "4a", 0, 0, 0], ["Al", "4e", 0, 0.3873, 0.25], ["Cl", "4e", 0, 0.9303, 0.25], ["Cl", "8f", 0.0205, 0.2735, 0.4623], ["Cl", "8f", 0.2052, 0.4629, 0.8435]], "relaxed_in": "r²SCAN+rVV10", "starting_structure": "a calculated one from the Alexandria database"}, "ground_state": {"method": "r²SCAN+rVV10", "program": "dft", "energy_above_hull_meV_per_atom": 89, "magnetic_order": "antiferromagnetic"}, "notes_on_the_results": {"notes": ["Every transition is moved up by 1.53 eV, which makes the least direct gap 2.51 eV, as in HSE06. The band gap in HSE06 is 2.44 eV, and without phonons nothing is absorbed between the two.", "The transition across r²SCAN+rVV10's least direct gap is forbidden or nearly so: its Kane energy 2|p|²/m is under 0.01 eV. No transition at that point up to 3.0 eV higher has a mean Kane energy of 1 eV. But absorption is strong just above that gap, so the transition across the least direct gap doesn't describe the edge.", "Some polarisation reaches 1 per μm at 2.53 eV, and at 2.66 eV all of them do, a spread of 0.13 eV. The first polarisation lies at 10° from c and the last along b, 90° apart.", "Up to 10 eV, the mean ε₂, smoothed by 0.1 eV, has peaks of 4.5 at 2.7 eV, 2.5 at 3.4 eV, 0.90 at 4.9 eV and 0.52 at 6.1 eV.", "The mean index rises by 0.7210 from 656 to 486 nm, for an Abbe number of 1.6, which doesn't count, since the crystal absorbs at or near those wavelengths.", "Sunlight (AM1.5G) offers 7.0 mA/cm² above the band gap of 2.44 eV, of which a film 500 nm thick on a mirror, with no reflection at its front, absorbs 5.8 by direct transitions. With only the radiative loss of a perfect absorber with that gap, a film's efficiency would be 11.4%. That is as uncertain as the absorption near the edge.", "The shift exceeds the gap that it corrects, so the strength of the absorption near the edge is uncertain. Where that absorption is strong, the index is uncertain too, even at long wavelengths. In a magnet one shift for all transitions is crude, and those within an ion's own shell, which colour many such crystals, are missing.", "The remaining notes are on the crystal's structure and ground state.", "The crystal's strongest bonds, judged by their lengths, formed layers before its relaxation, and now form a three-dimensional network."]}, "run_times": {"this_property": ["HSE06 single point with band energies (28 atoms, 12 k-points, bands at 9 k-points, spin-polarised): 34 s on 32 vCPUs (AMD EPYC).", "r²SCAN+rVV10 single point with independent-particle optics (28 atoms, 60 k-points, 30-point k-mesh for the optics, 239 bands, k·p interpolation between the k-points, spin-polarised): 52 s on 16 vCPUs (AMD EPYC).", "r²SCAN+rVV10 single point with independent-particle optics (28 atoms, 60 k-points, 1 k-point for the optics, 41 empty bands, spin-polarised): 55 s on 16 vCPUs (AMD EPYC).", "Together these used 47 vCPU-minutes."]}}